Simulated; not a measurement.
{"formula": "K2PO3F", "space_group": "Pnma", "property": "infrared spectrum", "method": {"name": "r²SCAN, from the harmonic vibrations at Γ and the Born charges", "program": "dft", "known_error": "In our tests of r²SCAN on 200 measured infrared and Raman lines of 41 crystals, half of the frequencies were within 1.6% and nine in ten within 7%, soft ones worst, but no intensity was compared with a measurement."}, "notes": ["By symmetry, the optical modes are 13Ag + 8B1g + 13B2g + 8B3g, seen in Raman spectra alone; 12B1u + 7B2u + 12B3u, seen in infrared spectra alone; and 8Au, seen in neither.", "Only a few kinds of bond are examined in naming a mode's motion, so it may also stretch others.", "The lines are at their harmonic, transverse frequencies. Stability away from Γ wasn't calculated. Intensities are areas, averaged over directions and for a mole of the formula as it's written. A relative one has the largest as 100, and is null where symmetry forbids the line. Brackets give the direction of the field that is absorbed. Only the main shares of the kinetic energy are given.", "The remaining notes are on the crystal's structure and ground state.", "The gap in r²SCAN is typically 20 to 30% too narrow, by our tests."], "caution": "Some of these results are doubtful; see the notes after them.", "structure": {"cell": {"a": 7.554, "b": 5.935, "c": 10.075}, "sites": [["K", "4c", 0.0121, 0.25, 0.2196], ["K", "4c", 0.1724, 0.25, 0.5734], ["P", "4c", 0.2366, 0.25, 0.9118], ["O", "4c", 0.3205, 0.25, 0.048], ["O", "8d", 0.2381, 0.5356, 0.334], ["F", "4c", 0.0232, 0.25, 0.9443]], "relaxed_in": "r²SCAN", "starting_structure": "a calculated one from the Materials Project"}, "values": {"infrared_active_lines": 31, "strongest_line_cm-1": 1171, "its_intensity_km_per_mol": 681, "total_intensity_km_per_mol": 2457, "highest_polar_longitudinal_frequency_cm-1": 1231, "lines": [{"frequency_cm-1": 31, "symmetry": "B3g", "relative_intensity": null, "raman_active": true, "kinetic_energy": "O 98%", "motion": "turns PO₃F groups"}, {"frequency_cm-1": 34, "symmetry": "Au", "relative_intensity": null, "raman_active": false, "kinetic_energy": "F 46%, K 27%, O 24%"}, {"frequency_cm-1": 50, "symmetry": "B2u (∥ b)", "relative_intensity": 0, "raman_active": false, "kinetic_energy": "O 99%", "motion": "turns PO₃F groups"}, {"frequency_cm-1": 53, "symmetry": "B1g", "relative_intensity": null, "raman_active": true, "kinetic_energy": "O 69%, K 19%"}, {"frequency_cm-1": 58, "symmetry": "B3g", "relative_intensity": null, "raman_active": true, "kinetic_energy": "O 41%, K 33%, F 25%", "motion": "turns PO₃F groups"}, {"frequency_cm-1": 59, "symmetry": "Ag", "relative_intensity": null, "raman_active": true, "kinetic_energy": "O 52%, K 30%"}, {"frequency_cm-1": 70, "symmetry": "B1u (∥ c)", "relative_intensity": 0, "raman_active": false, "kinetic_energy": "K 40%, O 28%, F 19%"}, {"frequency_cm-1": 73, "symmetry": "Au", "relative_intensity": null, "raman_active": false, "kinetic_energy": "O 75%, K 18%", "motion": "turns PO₃F groups"}, {"frequency_cm-1": 80, "symmetry": "B2u (∥ b)", "relative_intensity": 0, "raman_active": false, "kinetic_energy": "F 48%, O 44%", "motion": "turns PO₃F groups"}, {"frequency_cm-1": 81, "symmetry": "Ag", "relative_intensity": null, "raman_active": true, "kinetic_energy": "K 46%, O 24%, P 18%"}, {"frequency_cm-1": 84, "symmetry": "B2g", "relative_intensity": null, "raman_active": true, "kinetic_energy": "K 57%, F 24%, O 17%"}, {"frequency_cm-1": 86, "symmetry": "B3g", "relative_intensity": null, "raman_active": true, "kinetic_energy": "K 43%, O 21%, F 20%"}, {"frequency_cm-1": 90, "symmetry": "B1g", "relative_intensity": null, "raman_active": true, "kinetic_energy": "O 70%, F 22%", "motion": "turns PO₃F groups"}, {"frequency_cm-1": 93, "symmetry": "B3u (∥ a)", "relative_intensity": 0, "raman_active": false, "kinetic_energy": "K 37%, F 36%, O 26%"}, {"frequency_cm-1": 94, "symmetry": "B1g", "relative_intensity": null, "raman_active": true, "kinetic_energy": "K 99%"}, {"frequency_cm-1": 94, "symmetry": "Ag", "relative_intensity": null, "raman_active": true, "kinetic_energy": "K 52%, F 21%, O 16%"}, {"frequency_cm-1": 98, "symmetry": "Au", "relative_intensity": null, "raman_active": false, "kinetic_energy": "K 67%, O 29%"}, {"frequency_cm-1": 103, "symmetry": "B1g", "relative_intensity": null, "raman_active": true, "kinetic_energy": "O 46%, F 40%"}, {"frequency_cm-1": 104, "symmetry": "B2u (∥ b)", "relative_intensity": 9, "raman_active": false, "kinetic_energy": "K 78%"}, {"frequency_cm-1": 108, "symmetry": "B1u (∥ c)", "relative_intensity": 12, "raman_active": false, "kinetic_energy": "K 62%, O 29%"}, {"frequency_cm-1": 108, "symmetry": "B2g", "relative_intensity": null, "raman_active": true, "kinetic_energy": "K 68%, O 18%"}, {"frequency_cm-1": 109, "symmetry": "B3u (∥ a)", "relative_intensity": 0, "raman_active": false, "kinetic_energy": "K 87%"}, {"frequency_cm-1": 111, "symmetry": "Ag", "relative_intensity": null, "raman_active": true, "kinetic_energy": "K 70%, O 19%"}, {"frequency_cm-1": 114, "symmetry": "Au", "relative_intensity": null, "raman_active": false, "kinetic_energy": "O 58%, P 20%, K 17%", "motion": "shifts PO₃F groups"}, {"frequency_cm-1": 115, "symmetry": "B2g", "relative_intensity": null, "raman_active": true, "kinetic_energy": "O 30%, K 29%, P 23%", "motion": "shifts PO₃F groups"}, {"frequency_cm-1": 119, "symmetry": "B3g", "relative_intensity": null, "raman_active": true, "kinetic_energy": "K 50%, O 32%"}, {"frequency_cm-1": 120, "symmetry": "B1u (∥ c)", "relative_intensity": 0, "raman_active": false, "kinetic_energy": "O 38%, F 30%, K 25%", "motion": "turns PO₃F groups"}, {"frequency_cm-1": 126, "symmetry": "Ag", "relative_intensity": null, "raman_active": true, "kinetic_energy": "K 69%"}, {"frequency_cm-1": 135, "symmetry": "B3u (∥ a)", "relative_intensity": 2, "raman_active": false, "kinetic_energy": "K 67%, O 25%"}, {"frequency_cm-1": 138, "symmetry": "B2g", "relative_intensity": null, "raman_active": true, "kinetic_energy": "K 42%, O 38%"}, {"frequency_cm-1": 143, "symmetry": "B3u (∥ a)", "relative_intensity": 0, "raman_active": false, "kinetic_energy": "K 60%, F 16%"}, {"frequency_cm-1": 143, "symmetry": "Ag", "relative_intensity": null, "raman_active": true, "kinetic_energy": "K 67%, F 16%"}, {"frequency_cm-1": 146, "symmetry": "Au", "relative_intensity": null, "raman_active": false, "kinetic_energy": "K 71%, O 17%"}, {"frequency_cm-1": 148, "symmetry": "B3g", "relative_intensity": null, "raman_active": true, "kinetic_energy": "K 72%, F 16%"}, {"frequency_cm-1": 149, "symmetry": "B2g", "relative_intensity": null, "raman_active": true, "kinetic_energy": "K 68%, O 16%"}, {"frequency_cm-1": 149, "symmetry": "B3u (∥ a)", "relative_intensity": 1, "raman_active": false, "kinetic_energy": "K 43%, O 40%"}, {"frequency_cm-1": 152, "symmetry": "B1u (∥ c)", "relative_intensity": 0, "raman_active": false, "kinetic_energy": "K 61%, O 21%"}, {"frequency_cm-1": 156, "symmetry": "B2g", "relative_intensity": null, "raman_active": true, "kinetic_energy": "K 42%, O 29%, P 18%", "motion": "shifts PO₃F groups"}, {"frequency_cm-1": 158, "symmetry": "B1u (∥ c)", "relative_intensity": 7, "raman_active": false, "kinetic_energy": "K 74%, F 16%"}, {"frequency_cm-1": 160, "symmetry": "B1g", "relative_intensity": null, "raman_active": true, "kinetic_energy": "K 73%, O 21%"}, {"frequency_cm-1": 161, "symmetry": "B2u (∥ b)", "relative_intensity": 12, "raman_active": false, "kinetic_energy": "K 69%, O 24%"}, {"frequency_cm-1": 170, "symmetry": "B3u (∥ a)", "relative_intensity": 17, "raman_active": false, "kinetic_energy": "K 61%, O 20%"}, {"frequency_cm-1": 179, "symmetry": "Ag", "relative_intensity": null, "raman_active": true, "kinetic_energy": "K 66%, O 16%"}, {"frequency_cm-1": 185, "symmetry": "B1u (∥ c)", "relative_intensity": 3, "raman_active": false, "kinetic_energy": "K 93%"}, {"frequency_cm-1": 190, "symmetry": "B2g", "relative_intensity": null, "raman_active": true, "kinetic_energy": "K 92%"}, {"frequency_cm-1": 361, "symmetry": "B2u (∥ b)", "relative_intensity": 0, "raman_active": false, "kinetic_energy": "O 72%, F 27%", "motion": "bends PO₃F groups"}, {"frequency_cm-1": 363, "symmetry": "Au", "relative_intensity": null, "raman_active": false, "kinetic_energy": "O 73%, F 26%", "motion": "bends PO₃F groups"}, {"frequency_cm-1": 364, "symmetry": "Ag", "relative_intensity": null, "raman_active": true, "kinetic_energy": "O 70%, F 29%", "motion": "bends PO₃F groups"}, {"frequency_cm-1": 364, "symmetry": "B3u (∥ a)", "relative_intensity": 0, "raman_active": false, "kinetic_energy": "O 68%, F 31%", "motion": "bends PO₃F groups"}, {"frequency_cm-1": 367, "symmetry": "B1g", "relative_intensity": null, "raman_active": true, "kinetic_energy": "O 71%, F 28%", "motion": "bends PO₃F groups"}, {"frequency_cm-1": 371, "symmetry": "B2g", "relative_intensity": null, "raman_active": true, "kinetic_energy": "O 67%, F 31%", "motion": "bends PO₃F groups"}, {"frequency_cm-1": 371, "symmetry": "B3g", "relative_intensity": null, "raman_active": true, "kinetic_energy": "O 71%, F 28%", "motion": "bends PO₃F groups"}, {"frequency_cm-1": 374, "symmetry": "B1u (∥ c)", "relative_intensity": 0, "raman_active": false, "kinetic_energy": "O 72%, F 28%", "motion": "bends PO₃F groups"}, {"frequency_cm-1": 516, "symmetry": "B3u (∥ a)", "relative_intensity": 7, "raman_active": false, "kinetic_energy": "O 53%, F 32%, P 15%", "motion": "bends PO₃F groups"}, {"frequency_cm-1": 519, "symmetry": "B1u (∥ c)", "relative_intensity": 6, "raman_active": false, "kinetic_energy": "O 59%, F 23%, P 18%", "motion": "bends PO₃F groups"}, {"frequency_cm-1": 520, "symmetry": "Ag", "relative_intensity": null, "raman_active": true, "kinetic_energy": "O 51%, F 38%", "motion": "bends PO₃F groups"}, {"frequency_cm-1": 520, "symmetry": "Au", "relative_intensity": null, "raman_active": false, "kinetic_energy": "O 69%, P 24%", "motion": "bends PO₃F groups"}, {"frequency_cm-1": 522, "symmetry": "B2u (∥ b)", "relative_intensity": 10, "raman_active": false, "kinetic_energy": "O 68%, P 24%", "motion": "bends PO₃F groups"}, {"frequency_cm-1": 522, "symmetry": "B2g", "relative_intensity": null, "raman_active": true, "kinetic_energy": "O 53%, F 36%", "motion": "bends PO₃F groups"}, {"frequency_cm-1": 524, "symmetry": "B1u (∥ c)", "relative_intensity": 5, "raman_active": false, "kinetic_energy": "O 61%, P 20%, F 19%", "motion": "bends PO₃F groups"}, {"frequency_cm-1": 525, "symmetry": "Ag", "relative_intensity": null, "raman_active": true, "kinetic_energy": "O 68%, P 23%", "motion": "bends PO₃F groups"}, {"frequency_cm-1": 526, "symmetry": "B3g", "relative_intensity": null, "raman_active": true, "kinetic_energy": "O 69%, P 24%", "motion": "bends PO₃F groups"}, {"frequency_cm-1": 528, "symmetry": "B1g", "relative_intensity": null, "raman_active": true, "kinetic_energy": "O 68%, P 23%", "motion": "bends PO₃F groups"}, {"frequency_cm-1": 535, "symmetry": "B2g", "relative_intensity": null, "raman_active": true, "kinetic_energy": "O 69%, P 19%", "motion": "bends PO₃F groups"}, {"frequency_cm-1": 535, "symmetry": "B3u (∥ a)", "relative_intensity": 0, "raman_active": false, "kinetic_energy": "O 70%, P 20%", "motion": "bends PO₃F groups"}, {"frequency_cm-1": 668, "symmetry": "B3u (∥ a)", "relative_intensity": 57, "raman_active": false, "kinetic_energy": "P 48%, F 47%", "motion": "stretches P–F"}, {"frequency_cm-1": 682, "symmetry": "B1u (∥ c)", "relative_intensity": 2, "raman_active": false, "kinetic_energy": "P 48%, F 46%", "motion": "stretches P–F"}, {"frequency_cm-1": 687, "symmetry": "Ag", "relative_intensity": null, "raman_active": true, "kinetic_energy": "P 49%, F 42%", "motion": "stretches P–F"}, {"frequency_cm-1": 701, "symmetry": "B2g", "relative_intensity": null, "raman_active": true, "kinetic_energy": "P 48%, F 40%", "motion": "stretches P–F"}, {"frequency_cm-1": 1002, "symmetry": "B3u (∥ a)", "relative_intensity": 13, "raman_active": false, "kinetic_energy": "O 93%", "motion": "stretches P–O symmetrically"}, {"frequency_cm-1": 1004, "symmetry": "B1u (∥ c)", "relative_intensity": 0, "raman_active": false, "kinetic_energy": "O 92%", "motion": "stretches P–O symmetrically"}, {"frequency_cm-1": 1009, "symmetry": "Ag", "relative_intensity": null, "raman_active": true, "kinetic_energy": "O 92%", "motion": "stretches P–O symmetrically"}, {"frequency_cm-1": 1010, "symmetry": "B2g", "relative_intensity": null, "raman_active": true, "kinetic_energy": "O 91%", "motion": "stretches P–O symmetrically"}, {"frequency_cm-1": 1156, "symmetry": "Ag", "relative_intensity": null, "raman_active": true, "kinetic_energy": "O 55%, P 45%", "motion": "stretches P–O antisymmetrically"}, {"frequency_cm-1": 1157, "symmetry": "B1u (∥ c)", "relative_intensity": 93, "raman_active": false, "kinetic_energy": "O 55%, P 45%", "motion": "stretches P–O antisymmetrically"}, {"frequency_cm-1": 1168, "symmetry": "Au", "relative_intensity": null, "raman_active": false, "kinetic_energy": "O 55%, P 45%", "motion": "stretches P–O antisymmetrically"}, {"frequency_cm-1": 1168, "symmetry": "B3g", "relative_intensity": null, "raman_active": true, "kinetic_energy": "O 55%, P 45%", "motion": "stretches P–O antisymmetrically"}, {"frequency_cm-1": 1171, "symmetry": "B2u (∥ b)", "relative_intensity": 100, "raman_active": false, "kinetic_energy": "O 55%, P 45%", "motion": "stretches P–O antisymmetrically"}, {"frequency_cm-1": 1173, "symmetry": "B1g", "relative_intensity": null, "raman_active": true, "kinetic_energy": "O 55%, P 45%", "motion": "stretches P–O antisymmetrically"}, {"frequency_cm-1": 1174, "symmetry": "B2g", "relative_intensity": null, "raman_active": true, "kinetic_energy": "O 55%, P 45%", "motion": "stretches P–O antisymmetrically"}, {"frequency_cm-1": 1209, "symmetry": "B3u (∥ a)", "relative_intensity": 3, "raman_active": false, "kinetic_energy": "O 55%, P 45%", "motion": "stretches P–O antisymmetrically"}]}, "ground_state": {"method": "r²SCAN", "program": "dft", "energy_above_hull_meV_per_atom": 0, "magnetic_order": "none"}, "notes_on_the_results": {"notes": ["The second strongest line, at 1157 cm⁻¹, is 93% as strong as the strongest, so a small error could make them change places.", "The Born charges, as means over directions and each element's atoms, are 1.19 for K, 2.93 for P, −1.43 for O and −1.03 for F. A line's dipole needn't follow from the mean Born charges, since their principal values run from −2.05 to −1.04 for O and from −1.81 to −0.61 for F.", "The lowest vibration at Γ, at 31 cm⁻¹, is too near zero to tell whether the crystal would distort."]}, "run_times": {"this_property": ["r²SCAN DFPT Γ-point phonons, permittivity and Born charges with their ground state (28 atoms, 24 k-points, further k-points of its own for the field's response): 2.0 min on 16 vCPUs (Intel Xeon)."]}}